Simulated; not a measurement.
{"material": "amorphous Zr₇₉Hf₂₁ oxide", "nominal_atomic_percent": {"Hf": 7.0, "O": 66.67, "Zr": 26.33}, "how_its_cells_were_made": "The learned potential PET-MAD-S 1.6 cooled 6 melts of about 100 atoms (starting temperature 3700 to 4100 K) at 80 to 91 K/ps, with its pressure corrected to DFT's, to 45% of their starting temperature, and then to 300 K in a few ps. VASP, in r²SCAN+rVV10 without spin, then relaxed each glass's atoms and volume at 0 K. Springs kept the hot anions from pairing. So fast a quench leaves more disorder than a real glass has, and the composition may really crystallise or unmix.", "cells": 6, "density": {"method": "The volume that VASP's r²SCAN+rVV10 gave after the learned potential's quench.", "known_error": "It was 4% from the measured density (root mean square) in 45 oxide glasses and dense films.", "g_per_cm3": 6.32}, "thermal_conductivity": {"method": "Calculated by the harmonic theory of Allen and Feldman, in r²SCAN+rVV10 without spin, by our plane-wave PAW DFT code. That relaxed each cell's atoms again at its volume, to 0.003 eV/Å, and found its force constants by perturbation theory, at 500 eV and Γ. They were interpolated to 4×4×4 wavevectors, with the long-ranged forces of the Born charges. A mode's diffusivity sums its couplings to the others by the heat flux, and we gave that sum's delta function a Gaussian's standard deviation of 1.1 to 1.2 meV, which is four spacings of the lower half of the modes. The modes have Bose–Einstein statistics, and the structure is frozen at every temperature. Anharmonicity, the long free paths of sound waves, any electrons' heat and a film's interfaces are left out.", "known_error": "It usually reads low, and it failed its check on films. For about 55 bulk oxide glasses at room temperature, it gave a median 0.8 of the measured value, and 0.65 to 1.1 for eight in ten. About a quarter of those were measured as diffusivities, which we multiplied by our own heat capacities. For 19 oxide and nitride films the median was 0.8 too, but that range was 0.5 to 1.6, and it predicted the changes between one laboratory's films no better than assuming none. In–Zn and In–Ga–Zn oxides read 0.45 to 0.75, and no oxide of Hf or Zr could be checked. Other temperatures are nearly unchecked, and the cold values can be much lower still, as Si₃N₄'s was at 100 K.", "numerical_tests": "In tests on three to fourteen oxide cells each, other k-points, a higher cutoff or HSE06 moved the value at 300 K by under 2%. Twice the atoms moved Al₂O₃'s by 2%, and SiO₂'s by −1 ± 8%. VASP's force constants, with our own sum, agreed within 3% in two cells.", "cautions": ["Some of these results are doubtful; see the notes after them."], "at_300_k_w_per_m_k": 0.98, "its_standard_error_over_the_cells": 0.03, "by_cell_at_300_k_w_per_m_k": {"1": 1.05, "2": 0.876, "3": 1.08, "4": 0.961, "5": 0.913, "6": 1.0}, "thermal_diffusivity_at_300_k_mm2_per_s": 0.386, "by_temperature_w_per_m_k": {"100 K": 0.463, "150 K": 0.663, "200 K": 0.808, "250 K": 0.909, "300 K": 0.98, "400 K": 1.07, "500 K": 1.11, "600 K": 1.14}, "notes_on_the_results": {"cautions": ["In cell 1, some interpolated modes away from Γ are imaginary, and are left out."]}}, "minimum_thermal_conductivity": {"method": "Cahill and Pohl's formula, for comparison, with the speeds of sound from Voigt's averages of VASP's r²SCAN+rVV10 elastic constants. For those a learned potential proposed how the ions follow a strain.", "known_error": "For about 75 oxides and nitrides, the value at 300 K was a median 1.0 times the measured one, and 0.7 to 1.6 for eight in ten. Such cells' Young's moduli average about a fifth under the measured ones, so the speeds are probably a tenth low.", "longitudinal_and_transverse_speeds_km_per_s": [5.61, 2.89], "at_300_k_w_per_m_k": 1.0, "at_high_temperature_w_per_m_k": 1.2}, "thermodynamics": {"method": "Our harmonic sums over the same r²SCAN+rVV10 modes of our DFT code, at constant volume.", "known_error": "They weren't checked against measurements. They leave out anharmonicity, expansion, the glass transition and the configurational entropy.", "heat_capacity_j_per_g_k": {"100 K": 0.156, "150 K": 0.244, "200 K": 0.313, "250 K": 0.364, "300 K": 0.401, "400 K": 0.447, "500 K": 0.473, "600 K": 0.488}, "vibrational_entropy_at_300_k_j_per_k_and_mole_of_atoms": 19.1, "zero_point_energy_mev_per_atom": 68.0}, "vibrations": {"method": "Our sums over the same harmonic r²SCAN+rVV10 modes and Allen–Feldman diffusivities of our DFT code, with the cells pooled. A participation ratio is 1 where all atoms share a mode's energy equally.", "known_error": "They weren't checked against measurements. In four cells of various glasses, VASP's wavenumbers agreed within about 5 cm⁻¹ (root mean square). So small a cell describes the lowest band poorly, and overstates a localised mode's participation ratio.", "columns": ["per cent of the modes", "their mean diffusivity in mm²/s", "per cent of the conductivity at 300 K", "their mean participation ratio at Γ", "per cent of the infrared intensity at Γ, by the Born charges of every cell"], "by_wavenumber_per_cm": {"0 to 50": [1.3, 1.043, 4.4, 0.17, 0.2], "50 to 100": [5.8, 0.574, 11.3, 0.24, 0.9], "100 to 150": [8.8, 0.483, 14.1, 0.29, 1.7], "150 to 200": [8.8, 0.443, 12.6, 0.36, 3.3], "200 to 250": [9.0, 0.395, 11.0, 0.42, 6.3], "250 to 300": [9.0, 0.354, 9.4, 0.43, 12.8], "300 to 350": [8.0, 0.326, 7.4, 0.44, 14.5], "350 to 400": [7.7, 0.328, 6.6, 0.4, 16.5], "400 to 450": [7.6, 0.327, 6.1, 0.39, 13.1], "450 to 500": [7.4, 0.314, 5.2, 0.37, 10.0], "500 to 550": [6.9, 0.29, 4.1, 0.33, 7.9], "550 to 600": [5.6, 0.272, 2.9, 0.31, 5.0], "600 to 650": [3.4, 0.235, 1.3, 0.28, 2.7], "650 to 700": [3.4, 0.284, 1.5, 0.31, 1.4], "700 to 750": [3.6, 0.255, 1.2, 0.25, 1.4], "750 to 800": [2.8, 0.196, 0.7, 0.16, 1.3], "800 to 850": [0.7, 0.086, 0.1, 0.06, 0.6], "850 to 900": [0.1, 0.082, 0.0, 0.02, 0.1], "900 to 950": [0.1, 0.035, 0.0, 0.02, 0.1]}}, "dielectric_response": {"method": "Perturbation theory in r²SCAN+rVV10 by our DFT code, on a shifted 2×2×2 mesh, with the ions' part from the harmonic modes at Γ. One soft mode can dominate that part in a cell, so these are medians over every cell.", "known_error": "These weren't themselves checked against measurements. In 356 oxide cells both constants were a median 2% above those of a method in VASP, whose static constant erred by about 25% against measured oxides. That one was 1.6 to 1.8 times too high for five of nine films with much La or Zr, and only 0.4 to 0.6 of the four highest measured constants, those of Nb₂O₅, SrTa₂O₆, LaLuO₃ and a bismuth borate.", "electronic_dielectric_constant": 4.64, "static_dielectric_constant": 23.3, "mean_born_charges_e": {"Hf": 5.09, "O": -2.56, "Zr": 5.14}}, "run_times": ["r²SCAN+rVV10 relaxation, perturbation theory with a field and Allen–Feldman sums in our DFT code, 6 runs (99 to 102 atoms): 462 to 600 s each on 16 vCPUs (AMD EPYC)."]}